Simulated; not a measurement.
{"formula": "Co3GeSi2", "space_group": "P6/mmm", "property": "relaxed structure and formation energy", "method": {"name": "r²SCAN", "program": "dft", "known_error": "On alloys and other crystals with few anions or none in our tests, it missed measured formation enthalpies by 0.05 eV per atom and volumes by 1.5% on average. Its competing phases and elements may have used one too. Put on one zero, their energies agreed within 0.13 meV per atom in nine of ten, but about one magnetic run in fifty ended in another state."}, "notes": ["A learned potential took the relaxation's first steps, and DFT finished it. No distortion of lower symmetry was looked for, except any that an order of spins or orbitals brings, so the crystal may be unstable against one.", "The hull is built from a list of measured and predicted phases of these elements, in the same method. Most of those were relaxed by a learned potential and then loosely by DFT, which in a few left the potential's cell as it was.", "In our tests the cohesive energies of 22 transition metals missed by 0.4 eV per atom on average, and a compound carries its elements' errors in proportion.", "The states at the Fermi level are averaged over about 0.1 eV.", "Our list of phases has no other structure of this formula, so none was compared.", "r²SCAN puts the magnetic metals Cr, Fe and Co too low in energy beside many of their compounds, so one that has been made can seem unstable, most of all where that element is among its competing phases. In our tests, the formation energies of CoSb, Co₂P, Zr₂Co, HfCo₂, FeGe, FeSi and Cr₃Si lay about 0.1 to 0.2 eV per atom above measured ones, but those of Pt's alloys with Cr or Fe (CrPt₃, FePt, FePt₃ and Fe₃Pt) lay about as far below."], "values": {"formation_energy_eV_per_atom": -0.255, "energy_above_hull_meV_per_atom": 99, "cohesive_energy_eV_per_atom": 4.82, "band_gap_eV": 0.0, "states_at_fermi_level_per_eV_per_atom": 0.29, "unenhanced_sommerfeld_coefficient_mJ_per_K2_per_mol_of_atoms": 0.68, "density_g_per_cm3": 6.72, "volume_Å3_per_atom": 12.59, "magnetic_order": "none", "dimensions_of_bonding": 3, "is_polar": false, "nearest_neighbours_Å": {"Co–Si": 2.32, "Co–Ge": 2.43}, "neighbours": {"Co": "4 Si at 2.32 Å, 4 Co at 2.43 Å and 2 Ge at 2.43 Å", "Ge": "6 Co at 2.43 Å", "Si": "6 Co at 2.32 Å"}, "shortest_distances_of_other_pairs_Å": {"Si–Si": 2.81, "Ge–Si": 3.36, "Ge–Ge": 3.69}, "lowest_mixture_of_other_formulas": [{"formula": "CoSi", "space_group": "P2_13", "share_of_atoms": 0.667, "formation_energy_eV_per_atom": -0.479, "structure_is_from": "the Materials Project"}, {"formula": "CoGe", "space_group": "Pnma", "share_of_atoms": 0.333, "formation_energy_eV_per_atom": -0.104, "structure_is_by_analogy": true}], "energy_above_that_mixture_meV_per_atom": 99}, "structure": {"cell": {"a": 4.863, "c": 3.689}, "sites": [["Co", "3f", 0.5, 0, 0], ["Ge", "1a", 0, 0, 0], ["Si", "2d", "1/3", "2/3", 0.5]], "relaxed_in": "r²SCAN", "before_relaxation": {"source": "a calculated one from the Alexandria database", "space_group": "P6/mmm", "cell": {"a": 4.916, "c": 3.717}, "sites": [["Co", "3f", 0.5, 0, 0], ["Ge", "1a", 0, 0, 0], ["Si", "2d", "1/3", "2/3", 0.5]]}}, "notes_on_the_results": {"notes": ["The formation energy is relative to ferromagnetic fcc Co (lower in r²SCAN than its usual form), diamond Ge and diamond Si.", "No lower state came from starting with parallel or opposed spins."]}, "run_times": {"relaxation_and_ground_state": ["The learned potential PET-OMat, first guess at the structure, which DFT may not use (6 atoms): 9 s on 4 vCPUs (Intel Xeon).", "r²SCAN single point, 10 runs: from 5 s (6 atoms, 768 k-points, light settings) to 13 s (12 atoms, 245 k-points, spin-polarised, light settings) on 4 vCPUs (AMD EPYC), summing to 80 s.", "r²SCAN single point, 2 runs (12 atoms, spin-polarised, light settings): 13 s (384 k-points) and 16 s (320 k-points) on 16 vCPUs (AMD EPYC).", "r²SCAN relaxation, 2 runs (6 atoms): 11 s (640 k-points, 5 steps) and 15 s (1,400 k-points, 4 steps) on 4 vCPUs (AMD EPYC).", "r²SCAN single point with band energies (6 atoms, 704 k-points, bands at 248 k-points): 9 s on 4 vCPUs (AMD EPYC).", "Together these used 16 vCPU-minutes."]}}